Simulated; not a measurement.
{"defect": "a vacancy of O", "passivant": "2 F", "place": "0.5 Å into the monoclinic HfO₂ from interface 2, monoclinic HfO₂(001) over amorphous SiO₂", "stack": "monoclinic HfO₂(001) on amorphous SiO₂", "series": ["the passivants of one O vacancy (at O212, a vacancy of O) in a stack of monoclinic HfO₂(001) on amorphous SiO₂, by the passivant"], "model": "The clean cell has 267 atoms and is 11.5 × 11.6 Å in the plane. It repeats 13 Å of monoclinic HfO₂ and 14 Å of amorphous SiO₂, with no vacuum. The periodic stack has 13 Å of monoclinic HfO₂(001), at its own lattice, and 14 Å of amorphous SiO₂, with two abrupt interfaces and no hydrogen. The glass was melted and quenched between the crystal's faces, with springs to keep the crystal whole, on the learned potential NEP89, and then annealed on the learned potential PET-MAD, while a restraint kept the layers from polarising along the normal. This one was chosen from 8 that r²SCAN relaxed, by their energies, gaps, built-in fields and odd coordinations. r²SCAN aged it by keeping whichever of 377 local disturbances lowered it, and relaxed its atoms and its period. It is one model of many possible local structures.", "method": "Plane-wave PAW DFT in our DFT code, with waves that fade out about a cutoff of 510 eV and end at 561, the one k-point (¼, ¼, ¼) and 0.01 eV of Gaussian smearing. The meta-GGA r²SCAN and the screened hybrid HSE06 each relaxed all the atoms, at a fixed lattice. The learned potential PET-MAD, which knows no charge, relaxed 44 starts of the bare defect and 102 with the passivant, and proposed their forms. Rough neutral single points, and then the relaxed states' orbitals, suggested which charges could be stable with the Fermi level between about -0.6 and 6.9 eV on HSE06's scale below. No charge past ±4 was tried, nor past ±2 in a cell that differs from the clean one only by an O atom or an added H. r²SCAN relaxed the likeliest forms, and any that were built by rule, with the charge +2, +1, 0, −1 or −2 when bare and +2, +1 or 0 with the passivant. In each charge that the bare defect or the passivated one held, it also relaxed any new form among the lowest two that another learned potential found from those forms and 32 or more distortions. For the bare and the passivated defect that search had two rounds, whose starts and forms are counted together, repeats included. The second had more and other distortions, and handed up to twice as many forms to r²SCAN. HSE06 relaxed the lowest of them, and further starts. Each charge's lowest state was then solved again with a free spin and a search for lower electronic states. A charge counts only if it stays at the defect, and its periodic images are removed by this study's own solution of Komsa and Pasquarello's model for layered dielectrics. The single points are only of the charges that HSE06 holds. So small a cell can't show a shallow level. A layer's band edges are calculated apart, in the same functional on a k-mesh, and lined up by the potential at its inner atoms. They are the bulk material's, and lack a thin layer's confinement, though a monolayer's are those of the lone sheet. A crystal's have r²SCAN's shift from spin–orbit coupling, which nothing else has, and a glass's lie in the tails of its bands. No energy has vibrations or temperature.", "known_errors": "Against 10 measured activation energies of H₂'s reaction with dangling bonds and of the H's loss, with zero-point terms, HSE06 was 0.35 eV off on average (16% of their size). That missed our marks, but beat predicting no change between like cases. The others' mean misses were: HISS 0.36 eV (17%), r²SCAN 0.39 eV (18%). At the Si and Ge of a channel, its barriers counted from H₂ in the gas were on average 0.33 eV too low (21%), and its energies to free an H atom 0.48 eV too high (18%). Some of the measured barriers count from H₂ dissolved in the oxide, which could move that first error by 0.1 eV (6%) either way. Those are all in Si, SiGe, SiC or SiO₂, and no other material's, passivant's or step's energy was checked. r²SCAN's anharmonic X–H stretches were on average 2.6% from 12 measured ones, some of them on free surfaces. That failed our check, as it did no better between like cases than predicting no change. Against 10 measured levels of dangling bonds at Si and SiC under SiO₂, HSE06 was 0.58 eV off on average (28% of the gap). That failed our check, as it did no better between like cases than predicting no change. On Si its +1/0 levels were on average 0.31 eV too low (28%), and its 0/−1 levels 0.13 eV too high (12%). On SiC those of a C adatom over a second-layer C, which may not be the measured centre, were 2.01 eV too high (62%). Against 46 measured levels of main-group defects in bulk crystals, placed in the middle of such stacks' channels, HSE06 gave a value for 43, and was 0.13 eV off on average (7% of the gap). That missed our marks, but beat predicting no change between like cases. Against 24 measured levels of transition metals placed likewise, HSE06 was 0.18 eV off on average (13% of the gap). That passed our check. Against 9 measured levels in insulators, which are less surely assigned, HSE06 gave a value for 7, and was 0.54 eV off on average (8% of the insulator's calculated gap), mostly too low. That missed our marks, but beat predicting no change between like cases. Against 36 measured valence offsets at insulators, HSE06 was 0.73 eV off on average (36% of their size), mostly too low. That missed our marks, but beat predicting no change between like cases. HSE06's isotropic hyperfine couplings were a median of 22% from 9 measured ones. That missed our marks, but beat predicting no change between like cases. This stack's HSE06 barrier for holes from monoclinic HfO₂ into amorphous SiO₂, as a mean over its interfaces, is 0.44 eV (43%) under the median of 2 laboratories' measurements. A 4×4 k-mesh moved r²SCAN's formation energies of seven defects by up to 0.03 eV (about 1%) in a stack on Si that is 12 Å wide, and a Si vacancy's by 0.18 eV (about 5%) in one of 11 Å. The search for forms had one round unless the method says two, and it can miss a lower one, above all in a glass. After one round, a harder search put some charge over 0.1 eV lower in r²SCAN in 18 of 70 random defects, by 0.55 eV on average (19% of those formation energies) and up to 1.3. After two, a third round did so in 8 of 50 others, by 0.47 eV on average (23% of those formation energies) and up to 1.0. A state with fewer than two unpaired electrons had our DFT code's light search for lower electronic states, and its standard one lowered none of 180 such states. In 139 defects, VASP's r²SCAN levels on the same structures differed by 0.02 eV on average (0.8% of the first layer's HSE06 gap). In 73 cases drawn at random, a wider search from another seed found a passivated form over 0.1 eV lower in r²SCAN for 21, by up to 3.44 eV (74% of its binding energy). In 69 cases, VASP's r²SCAN binding energy on the same structures differed by 0.03 eV on average (0.5%).", "notes": ["The lone interstitial: In HSE06's charge −1 it brings the new bond Si167–F268. Charge +1 is lower in part of the gap, with holes in a new bond between two of the stack's anions beside the F.", "Bare: In HSE06 these atoms have left their sites in the clean stack, by up to 2.5 Å: in charge +2 and +1, Si187. The energies and levels of such a charge include that rearrangement.", "Bare: At a level outside the gap of monoclinic HfO₂, one of the two charges would in time give its carrier to those bands. It stays at the defect here, since this thin cell's gap is wider or its own atoms hold it.", "With the passivant: In HSE06 these atoms have left their sites in the clean stack, by up to 2.6 Å: in charge 0, Si187. The energies and levels of such a charge include that rearrangement.", "With the passivant: Other charges were tried only in r²SCAN, which gave none that HSE06 took up. This cell can't show a shallow level.", "With the passivant: The defect may have further levels in its own layer's wider gap, since a charge whose orbital lies in the bands of monoclinic HfO₂ can't be kept on it here."], "conventions": "Edges, levels and orbitals count from each functional's own valence edge of monoclinic HfO₂, where that layer comes nearest to the bare defect, though a lone interstitial inside that layer counts from the edge at its own place. A built-in field makes that edge vary with depth, which moves any energy that changes the charge. A binding energy is what it takes to remove the passivant, and a reaction energy is negative where passivation gives energy off. An energy at an edge or at mid-gap has the Fermi level there in monoclinic HfO₂, and each defect in its lowest held charge. Atoms keep their numbers in the clean stack, added ones follow those, and z runs across the layers. Each near atom is at its periodic image nearest the defect, so a bond may cross the cell's edge. An IAO charge is an atom's charge in our DFT code's intrinsic atomic orbitals.", "band_edges_eV": {"HSE06": {"monoclinic HfO₂": {"valence": 0.0, "conduction": 5.68}, "amorphous SiO₂": {"valence": -0.61, "conduction": 6.86}}, "HISS": {"monoclinic HfO₂": {"valence": 0.0, "conduction": 6.51}, "amorphous SiO₂": {"valence": -0.67, "conduction": 7.87}}, "TASK": {"monoclinic HfO₂": {"valence": 0.0, "conduction": 5.51}, "amorphous SiO₂": {"valence": -0.54, "conduction": 7.95}}, "r²SCAN": {"monoclinic HfO₂": {"valence": 0.0, "conduction": 4.58}, "amorphous SiO₂": {"valence": -0.5, "conduction": 5.86}}, "G₀W₀ from HSE06, in the bulk crystal, on HSE06's scale, with no like correction to the defect's levels": {"known_error": "G₀W₀'s edges aren't shown to be better than the hybrids'. It has no vertex terms or vibrations, its gap of Si is 1.41 eV, or 26% over the 1.12 measured at room temperature, and a start from r²SCAN made seven crystals' gaps 6 to 15% narrower.", "monoclinic HfO₂": {"valence": -0.84, "conduction": 5.76}}}, "binding_energy_eV": {"against 2 free F atoms": {"with both in charge 0": {"HSE06": 12.45, "HISS": 12.85, "r²SCAN": 12.96}, "at the valence edge": {"HSE06": 5.92, "HISS": 5.08, "r²SCAN": 7.88}, "at mid-gap": {"HSE06": 11.6, "HISS": 11.6, "r²SCAN": 12.47}, "at the conduction edge": {"HSE06": 11.96, "HISS": 12.19, "r²SCAN": 12.76}}, "against 2 separate atoms of interstitial F, as found at one place 4.7 Å into the amorphous SiO₂": {"at the valence edge, with that as the fluoride ion": {"HSE06": 7.2, "r²SCAN": 6.99}, "at mid-gap, with that as the fluoride ion": {"HSE06": 7.2, "r²SCAN": 6.99}, "at the conduction edge, with that as the fluoride ion": {"HSE06": 1.89, "r²SCAN": 2.7}, "at the valence edge, with that in its lowest charge, which in HSE06 is +1": {"HSE06": 3.7, "r²SCAN": 5.64}}}, "reaction_energy_at_mid-gap_eV": {"exchanging atoms with F₂ molecules": {"HSE06": -10.05, "HISS": -10.3, "r²SCAN": -10.76}, "from 2 HF, giving off H₂": {"HSE06": -4.24, "HISS": -4.22, "r²SCAN": -5.12}}, "effect on the gap of monoclinic HfO₂": {"bare, it has a deep level in the gap; with the passivant, it is neutral across the gap": ["HSE06", "HISS", "r²SCAN"]}, "lowest_held_charges_as_the_Fermi_level_rises_through_that_gap": {"bare": {"HSE06": ["+2", "+1", "0", "−1"], "HISS": ["+2", "+1", "0", "−1", "−2"], "TASK": ["+2", "+1", "0", "−1", "−2"], "r²SCAN": ["+2", "+1", "0", "−1"]}, "passivated": {"HSE06": ["0"], "HISS": ["0"], "r²SCAN": ["0"]}}, "charge_transition_levels_eV": {"bare": {"+2/+1": {"HSE06": 3.2, "HISS": 3.78, "TASK": 2.77, "r²SCAN": 2.5}, "+1/0": {"HSE06": 3.34, "HISS": 3.98, "TASK": 3.41, "r²SCAN": 2.58}, "0/−1": {"HSE06": 5.19, "HISS": 5.88, "TASK": 4.84, "r²SCAN": 4.37}, "−1/−2": {"HSE06": 5.74, "HISS": 6.49, "TASK": 5.47, "r²SCAN": 4.96}}, "passivated": "No deep level was found."}, "agreement_of_the_functionals": {"spread_of_the_binding_energy_at_mid-gap": "0.87 eV, or 8% of HSE06's binding energy", "all_give_the_reaction_with_the_elements_one_sign": true, "all_give_one_effect_on_the_gap": true}, "bare_at_mid-gap_in_HSE06": [{"charge": "+2", "net_spin_moment_mu_B": 0, "atoms": [{"atom": "Si187", "bonds_angstrom": {"O243": 1.575, "O216": 1.606, "O239": 1.633, "O195": 1.826}, "bond_angles_degrees": [101.5, 102.1, 108.2, 112.0, 113.0, 119.4], "iao_charge": 1.78, "iao_charge_in_the_clean_stack": 1.75}, {"atom": "Hf5", "bonds_angstrom": {"O128": 1.965, "O110": 2.007, "O112": 2.021, "O223": 2.053, "O251": 2.173}, "iao_charge": 1.61, "iao_charge_in_the_clean_stack": 1.58}, {"atom": "Hf8", "bonds_angstrom": {"O143": 1.981, "O126": 2.031, "O113": 2.103, "O102": 2.128, "O234": 2.182, "O95": 2.225}, "iao_charge": 1.58, "iao_charge_in_the_clean_stack": 1.6}, {"atom": "Hf3", "bonds_angstrom": {"O204": 1.906, "O207": 2.022, "O125": 2.055, "O234": 2.26, "O113": 2.288, "O107": 2.417}, "iao_charge": 1.64, "iao_charge_in_the_clean_stack": 1.65}, {"atom": "O243", "bonds_angstrom": {"Si187": 1.575, "Hf9": 2.162}, "bond_angles_degrees": [150.8], "iao_charge": -0.9, "iao_charge_in_the_clean_stack": -0.88}, {"atom": "O239", "bonds_angstrom": {"Si187": 1.633, "Si159": 1.641}, "bond_angles_degrees": [163.1], "iao_charge": -0.92, "iao_charge_in_the_clean_stack": -0.89}], "distances_across_the_defect_angstrom": {"Si187–Hf5": 3.97, "Hf5–Hf8": 4.42, "Si187–Hf8": 5.16}, "new_bonds_angstrom": {"Si187–O195": 1.83}, "broken_bonds_angstrom": {"Hf3–O243": 3.12, "Hf5–O239": 2.95}, "largest_move_of_a_host_atom_angstrom": {"within 5 Å": 1.55, "beyond": 0.45}, "localised_orbitals": [{"eV": 4.95, "spin": "both", "filling": 0.0, "share_on_the_near_atoms": 0.78, "largest_shares": {"Hf5": 0.43}}], "included_correction_for_periodic_images_eV": 0.25}], "passivated_in_HSE06": [{"charge": "0", "net_spin_moment_mu_B": 0, "atoms": [{"atom": "F268", "bonds_angstrom": {"Hf5": 2.084, "Hf8": 2.167}, "bond_angles_degrees": [157.0], "iao_charge": -0.49}, {"atom": "F269", "bonds_angstrom": {"Si187": 1.555}, "iao_charge": -0.52}, {"atom": "Si187", "bonds_angstrom": {"F269": 1.555, "O216": 1.607, "O243": 1.632, "O207": 1.637}, "bond_angles_degrees": [98.3, 107.0, 109.5, 110.2, 112.2, 119.2], "iao_charge": 1.88, "iao_charge_in_the_clean_stack": 1.75}, {"atom": "Hf5", "bonds_angstrom": {"O128": 2.037, "O239": 2.049, "F268": 2.084, "O112": 2.209, "O110": 2.216, "O223": 2.22, "O251": 2.247}, "iao_charge": 1.65, "iao_charge_in_the_clean_stack": 1.58}, {"atom": "Hf8", "bonds_angstrom": {"O143": 2.025, "O126": 2.037, "F268": 2.167, "O113": 2.181, "O234": 2.185, "O102": 2.206, "O95": 2.228}, "iao_charge": 1.63, "iao_charge_in_the_clean_stack": 1.6}, {"atom": "O239", "bonds_angstrom": {"Si159": 1.607, "Hf5": 2.049}, "bond_angles_degrees": [99.9], "iao_charge": -0.88, "iao_charge_in_the_clean_stack": -0.89}], "distances_across_the_defect_angstrom": {"Hf5–Hf8": 4.17, "Si187–Hf8": 5.07, "Si187–Hf5": 5.2}, "new_bonds_angstrom": {"Hf5–F268": 2.08, "Hf8–F268": 2.17, "Si187–O207": 1.64, "Si187–F269": 1.56}, "broken_bonds_angstrom": {"Si187–O239": 4.12}, "largest_move_of_a_host_atom_angstrom": {"within 5 Å": 2.57, "beyond": 0.2}, "included_correction_for_periodic_images_eV": 0.0, "near_atoms_angstrom": {"O243": [0.62, -1.58, 0.38], "F268": [-0.24, 1.58, 1.19], "O234": [2.06, 0.81, 0.25], "O239": [-2.17, 0.46, -0.56], "O216": [1.31, -0.39, -1.88], "Si187": [1.22, -1.8, -1.13], "Si164": [1.82, 1.08, -1.34], "O128": [-1.78, -0.72, 2.08], "O134": [0.74, 2.25, -1.62], "Hf5": [-2.27, 1.13, 1.37], "Hf8": [1.71, 2.29, 1.82], "F269": [0.55, -2.86, -2.06], "O207": [2.69, -2.38, -0.72], "O113": [2.44, 0.5, 2.83], "Si159": [-3.68, 0.76, -1.03], "O209": [-0.36, -4.01, 0.34], "O251": [-2.61, 3.11, 0.37], "O195": [-1.6, -1.93, -3.29], "O95": [0.55, 1.89, 3.69], "O223": [-4.3, 0.91, 0.51], "O112": [-2.15, 2.76, 2.85], "O143": [3.11, 3.2, 0.69], "O126": [0.67, 3.99, 2.26], "O110": [-3.67, 0.7, 3.03], "O263": [0.53, -1.05, -4.74], "O144": [-1.99, -4.14, -1.7], "O102": [3.25, 3.02, 3.22]}}], "higher_forms_with_the_passivant": {"charge 0": {"r²SCAN": [{"eV_higher": 0.61, "net_spin_moment_mu_B": 0, "new_bonds_angstrom": {"Hf5–F268": 2.05, "Hf8–F268": 2.22, "Si187–F269": 1.57}, "broken_bonds_angstrom": {"Hf5–O239": 2.99}}, {"eV_higher": 1.21, "net_spin_moment_mu_B": 0, "new_bonds_angstrom": {"Hf5–F268": 2.2, "Hf5–F269": 2.1, "Hf8–F269": 2.21, "Si187–F268": 1.68}, "broken_bonds_angstrom": {"Hf5–O239": 3.47}}]}}, "charges_tried_and_not_held_with_the_passivant": {"r²SCAN": {"+2": "the charge or a change of bonds went elsewhere in the stack", "+1": "a hole lay in the stack's own filled states, wholly or in part"}}, "run_times": ["r²SCAN relaxation in our DFT code, 69 runs (266 to 268 atoms): 128 to 2,858 s each on 16 vCPUs (AMD EPYC, AMD EPYC 9755, AMD EPYC 9R45, Intel Xeon, Intel Xeon 6975P-C).", "search of the defect's forms with the learned potential PET-MAD, 6 runs (266 to 268 atoms): 289 to 678 s each on 16 vCPUs (AMD EPYC, Intel Xeon).", "r²SCAN single point with a search for lower states in our DFT code, 10 runs (266 to 268 atoms): 174 to 846 s each on 32 vCPUs (AMD EPYC, Intel Xeon).", "r²SCAN rough single points on the proposed forms in our DFT code, 14 runs (266 to 268 atoms): 62 to 587 s each on 16 vCPUs (AMD EPYC, AMD EPYC 9755, Intel Xeon, Intel Xeon 6975P-C, Intel Xeon Platinum 8488C).", "relaxations with a learned potential, and not DFT, 18 runs (266 to 268 atoms): 4 to 19 s each on one shared H100.", "HSE06 relaxation in our DFT code, 2 runs (267 to 268 atoms): 392 to 445 s each on 32 vCPUs (AMD EPYC).", "HSE06 single point with a search for lower states in our DFT code, 3 runs (266 to 267 atoms): 60 to 63 s each on one H200.", "HSE06 relaxation in our DFT code, 4 runs (266 atoms): 23 to 32 s each on one H200.", "HSE06 relaxation in our DFT code, 5 runs (266 to 268 atoms): 19 to 131 s each on one H100.", "HSE06 single point with a search for lower states in our DFT code, 7 runs (266 to 268 atoms): 60 to 101 s each on one H100.", "HISS single point with a search for lower states in our DFT code, 5 runs (266 to 267 atoms): 87 to 95 s each on one H200.", "HISS single point with a search for lower states in our DFT code, 2 runs (266 to 268 atoms): 86 to 131 s each on one H100.", "TASK single point with a search for lower states in our DFT code, 5 runs (266 atoms): 344 to 657 s each on 32 vCPUs (AMD EPYC).", "TASK single point with a search for lower states in our DFT code (267 atoms): 20 s on one H200.", "r²SCAN relaxation in our DFT code, 10 runs (267 to 268 atoms): 15 to 31 s each on one H100.", "r²SCAN single point with a search for lower states in our DFT code (268 atoms): 21 s on one H100."]}